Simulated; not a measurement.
{"formula": "C16H20CaO12P2", "space_group": "P-1", "property": "orbital make-up of the electronic states", "method": {"name": "r²SCAN+rVV10, with Löwdin's projections of the states", "program": "our DFT code", "known_error": "In our tests on 61 crystals, our DFT code and VASP agreed within 0.05 eV on a centre and 1 point on a share nine times in ten, but another choice of orbitals often changes a share by 10 to 60% of itself, and typically moves a centre by 0.1 eV, or by 0.3 for an early metal's d and 0.7 for a metal's p."}, "notes": ["Our DFT code projects the states on free atoms' orbitals, made orthogonal by Löwdin's method, and our own script averages over energy, so counts and shares are approximate.", "A shell's centre is the mean energy of the middle 80% of its filled states, over all its element's atoms, and its marks are the means around their 10% and 90% points. Its count includes its share of the bonds, so a formally empty shell has one too.", "What a shell has below the lowest energy that is counted, as in the 2s bands of N, O and F, is left out, so its count can be short.", "Energies are from the valence-band top, and states are counted down to −12 eV. A shell may have gaps between its marks, so its centre is a mean and needn't be a level. Weight in a distant band can pull a mark far out, and the centre too.", "The shares of the highest filled and the lowest empty state are means over any states that are degenerate with them. Those within 0.3 eV can differ, since a flatter band nearby can outweigh that state.", "The rest of the states lies in shells that aren't named, such as most elements' outer s, or in no orbital, as between the atoms. Most metals' empty p shells aren't projected on, so their neighbours' counts and shares take in part of that weight.", "The empty d shell of Ca is projected on for the shares, and not for the counts.", "The d shell of Ca is wide enough to take in part of the neighbours' states, so its weight in the filled states can be too high.", "The remaining notes are on the crystal's structure and ground state.", "The gap in r²SCAN+rVV10 is typically 20 to 30% too narrow, by our tests."], "structure": {"cell": {"a": 5.152, "b": 5.74, "c": 16.487, "alpha": 92.56, "beta": 92.31, "gamma": 93.52}, "sites": [["Ca", "1a", 0, 0, 0], ["H", "2i", -0.0399, 0.4024, 0.8047], ["H", "2i", -0.0272, 0.8202, 0.7617], ["H", "2i", 0.0684, 0.3294, 0.5222], ["H", "2i", 0.1002, 0.0762, 0.6509], ["H", "2i", 0.2331, 0.2357, 0.7906], ["H", "2i", 0.3395, 0.8112, 0.1148], ["H", "2i", 0.3009, 0.4465, 0.0546], ["H", "2i", 0.4698, 0.0609, 0.1069], ["H", "2i", 0.4477, 0.6481, 0.3074], ["H", "2i", 0.4585, 0.975, 0.5635], ["C", "2i", 0.13, 0.7755, 0.723], ["C", "2i", 0.1719, 0.4132, 0.8012], ["C", "2i", 0.2026, 0.9199, 0.6613], ["C", "2i", 0.2662, 0.4153, 0.4307], ["C", "2i", 0.2554, 0.5699, 0.7353], ["C", "2i", 0.4022, 0.8622, 0.6114], ["C", "2i", 0.4544, 0.5121, 0.6853], ["C", "2i", 0.4726, 0.3432, 0.3769], ["P", "2i", 0.2981, 0.5153, 0.9004], ["O", "2i", 0.1552, 0.5976, 0.4218], ["O", "2i", 0.2031, 0.3469, 0.963], ["O", "2i", 0.2147, 0.2719, 0.4886], ["O", "2i", 0.2471, 0.7678, 0.9189], ["O", "2i", 0.3009, 0.9746, 0.1112], ["O", "2i", 0.3946, 0.5039, 0.1071]], "relaxed_in": "r²SCAN+rVV10", "starting_structure": "a measured one from the Crystallography Open Database"}, "values": {"filled_shells": {"H 1s": {"electrons_per_atom": 0.6, "centre_eV": -5.62, "lower_mark_eV": -9.2, "upper_mark_eV": -2.5}, "C 2p": {"electrons_per_atom": 2.8, "centre_eV": -4.2, "lower_mark_eV": -8.6, "upper_mark_eV": -0.4}, "P 3p": {"electrons_per_atom": 1.2, "centre_eV": -5.41, "lower_mark_eV": -8.1, "upper_mark_eV": -2.9}, "O 2p": {"electrons_per_atom": 4.9, "centre_eV": -3.59, "lower_mark_eV": -7.7, "upper_mark_eV": -1.2}}, "shares_within_0.3_eV_of_the_valence_band_top_percent": {"C 2p": 88, "O 2p": 8, "H 1s": 1, "P 3p": 1, "the rest": 2}, "shares_within_0.3_eV_of_the_conduction_band_bottom_percent": {"C 2p": 75, "O 2p": 19, "H 1s": 1, "the rest": 6}, "shares_of_the_highest_filled_state_percent": {"C 2p": 85, "O 2p": 10, "H 1s": 2, "P 3p": 1, "the rest": 2}, "shares_of_the_lowest_empty_state_percent": {"C 2p": 75, "O 2p": 19, "the rest": 6}}, "ground_state": {"method": "r²SCAN+rVV10", "program": "our DFT code", "energy_above_hull_meV_per_atom": 120, "magnetic_order": "none"}, "run_times": {"this_property": ["Our DFT code, r²SCAN+rVV10 single point with density of states, 2 runs (51 atoms, 75 k-points, 440-point k-mesh for the density of states): 1.8 to 2.0 min each on 16 vCPUs (AMD EPYC).", "Of these, the runs added for the analysis of the shells (methods run: r²SCAN+rVV10) used 32 vCPU-minutes.", "Of these, the runs added for the analysis of the band edges (methods run: r²SCAN+rVV10) used 29 vCPU-minutes.", "A calculation may also rest on runs that weren't added for it."]}}